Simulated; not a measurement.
{"material": "amorphous SiO₂/largely crystalline HfO₂ with an oxide layer of 75% Li and 25% Na", "family": "dipole layers between amorphous silica and largely crystalline hafnia", "design": {"dopant": "Li", "codopant": "Na", "share": 25}, "added_cations_1e14_per_cm2": {"Li": 5.44, "Na": 1.81}, "method": "Learned potentials made this structure. NEP89 quenched the two films, and PET-MAD relaxed them, and then, with every mass set to 25 u, melted the middle of the stack at 5000 K, held it at 3200 K for 4.5 ps, cooled it to 1400 K in 9 ps and then to 100 K, and relaxed it. r²SCAN at 500 eV (PAW, Γ point, dipole correction) then relaxed it for up to 12 steps, towards 0.12 eV/Å. Atoms tagged 0 stayed where the potentials put them, and those tagged 2 moved as one body. The undoped stacks' and crystalline oxides' values were calculated beforehand in the DFT code, with the same PAW files. A threshold shift is the vacuum step of a blank, which is the same stack with a layer of HfO₂, less this stack's.", "check_against_measurements": "This method missed its check: for six elements, differences between mean shifts were 0.32 V off, where 0.25 was allowed and predicting no change gives 0.44. That supports a large change's direction, and not its size. The other quantities are unchecked. No measured shift was compared for Li. No measured shift was compared for Na.", "limits": "There is no silicon channel, gate metal or fixed charge, and the layer was put at the interface by hand. The potentials have no explicit long-range electrostatics. PET-MAD's energies favour large dipoles more than r²SCAN's do, so it probably exaggerates differences between layers. The slab's free faces can set its gap. The melt's height is fixed by an assumed volume for each oxide, which the added thickness mostly repeats.", "note": "This is one small glass. Its step scatters from glass to glass by 0.6 to 1.2 V, depending on the layer, so only the mean of many is a prediction. A state's shares are as the DFT code divides it among the atoms, and another division would give other shares.", "zero_of_the_shifts": "The blank only adds HfO₂ to HfO₂, which should shift nothing, yet its vacuum step lies 0.26 ± 0.05 V from that of the stack with no layer, for an unknown cause. So the zero of these shifts is unsure by about that much, and those from the blank were mostly more negative than the measured ones.", "threshold_shift_of_all_cells_V": {"mean": -1.028, "standard_error": 0.078, "cells": 127, "mean_from_the_stack_with_no_layer": -0.762}, "r2SCAN": {"vacuum_step_hafnia_less_silica_eV": -1.3, "slab_gap_eV": 3.984, "highest_filled_state_shares": {"Si": 0.05, "O": 0.95, "Hf": 0.0, "Li": 0.0, "Na": 0.0}, "lowest_empty_state_shares": {"Si": 0.0, "O": 0.39, "Hf": 0.59, "Li": 0.01, "Na": 0.0}, "threshold_shift_V": -0.566, "largest_force_left_eV_per_angstrom": 0.253, "dopants": {"Li": {"effective_coordination_number": 3.53, "oxygen_bond_angstrom": 1.989, "share_of_its_oxygens_on_Si": 0.47, "share_of_its_oxygens_on_Hf": 0.84}, "Na": {"effective_coordination_number": 6.14, "oxygen_bond_angstrom": 2.491, "share_of_its_oxygens_on_Si": 0.54, "share_of_its_oxygens_on_Hf": 0.69}}, "Si_O_Si_bridges": 38, "oxygens_on_one_Si": 20, "O_O_bonds": 0}, "structure_from_the_learned_potentials": {"cell_angstrom": [10.5, 10.5, 28.0], "elements": "Si O O O O Si O Si O O O O O O O O Si O O O O Si Si O Si Si Si Si O O O O O O O O O Si O O O Si Si O O O Si O Si Si Si Si O O Si O O O O O O O Si Si O O Si Si O Si O O O O O O O Hf O O O O O O Hf Hf Hf Hf Hf Hf Hf O O Hf Hf Hf Hf Hf Hf Hf Hf Hf Hf O O O O O Hf O O O Hf O O Hf O O O O O O O O O O O O O Hf O O Hf O O O O O Hf O O O O O Li O O Li Li Li Na Li O O Na Li", "tags": "000001100110010111111111100010001000000110111110011101001001010011111110221112121112121112222121111112212212211121221112221222122211222211122112111111111111", "positions_angstrom": [[9.438, 1.567, 7.536], [3.667, 6.087, 7.695], [10.252, 8.343, 5.915], [7.912, 2.169, 7.689], [0.241, 3.894, 8.817], [1.62, 6.471, 11.024], [10.248, 10.064, 16.361], [0.986, 3.529, 7.444], [6.335, 0.138, 7.45], [6.837, 6.996, 13.846], [4.88, 6.208, 12.18], [3.45, 8.221, 9.219], [4.907, 9.695, 5.558], [1.572, 1.601, 11.044], [9.073, 8.654, 8.415], [1.306, 3.636, 14.27], [1.132, 6.347, 16.368], [6.911, 2.694, 11.795], [0.546, 5.194, 11.123], [2.849, 10.411, 12.641], [2.091, 7.216, 12.328], [6.221, 5.788, 13.009], [6.098, 0.962, 16.867], [5.048, 4.074, 10.536], [10.001, 4.853, 9.869], [6.342, 1.71, 7.806], [2.511, 9.424, 8.629], [1.383, 8.343, 6.119], [8.91, 8.298, 10.942], [2.467, 2.821, 7.566], [5.47, 8.047, 7.499], [5.261, 2.635, 6.989], [9.028, 3.734, 13.319], [9.355, 0.16, 6.755], [1.267, 4.969, 6.77], [10.402, 2.577, 6.68], [9.43, 6.233, 9.155], [3.481, 10.419, 5.97], [10.253, 1.352, 8.93], [1.222, 9.937, 9.624], [5.35, 6.51, 9.683], [2.72, 5.62, 6.449], [3.094, 0.821, 11.288], [8.947, 3.857, 10.599], [5.969, 1.894, 9.403], [2.943, 5.689, 10.424], [1.886, 2.756, 15.542], [7.583, 8.795, 6.17], [6.082, 9.27, 6.635], [5.576, 2.569, 10.814], [4.525, 5.559, 10.715], [9.722, 7.763, 9.625], [2.229, 6.995, 5.685], [9.773, 0.234, 11.326], [9.071, 9.065, 6.826], [2.196, 9.582, 5.4], [0.323, 2.598, 16.275], [1.453, 8.596, 7.725], [3.56, 4.339, 5.782], [5.855, 4.54, 13.965], [3.37, 10.364, 7.611], [0.786, 7.523, 10.093], [4.518, 7.212, 8.508], [3.714, 2.834, 6.469], [7.72, 9.682, 13.006], [2.409, 1.321, 15.128], [9.064, 9.444, 12.1], [8.082, 3.843, 11.97], [4.32, 1.884, 11.607], [0.423, 0.672, 10.226], [3.54, 10.433, 10.072], [3.457, 1.497, 5.539], [0.276, 9.879, 20.573], [3.78, 2.105, 20.782], [1.778, 8.77, 14.639], [2.961, 3.48, 16.486], [0.5, 7.675, 17.071], [7.279, 0.632, 22.162], [5.541, 3.433, 19.049], [7.274, 9.878, 20.575], [1.656, 0.761, 18.283], [0.24, 6.305, 14.904], [5.611, 4.428, 16.861], [5.526, 7.039, 22.593], [7.261, 4.205, 18.304], [3.778, 0.631, 22.161], [7.281, 8.079, 17.8], [6.771, 8.834, 14.602], [3.78, 4.123, 18.244], [2.027, 8.47, 21.058], [9.028, 3.223, 21.078], [9.025, 4.597, 22.547], [2.028, 1.782, 22.597], [10.018, 4.32, 15.089], [5.527, 8.469, 21.058], [0.24, 9.59, 18.292], [10.291, 8.519, 15.188], [3.192, 10.096, 14.66], [6.358, 3.389, 15.448], [3.386, 10.348, 18.55], [4.14, 7.524, 17.188], [7.276, 5.889, 22.172], [3.776, 5.89, 22.172], [7.237, 2.137, 17.173], [9.026, 7.038, 22.593], [5.526, 9.844, 22.525], [5.883, 7.49, 16.28], [2.025, 4.597, 22.546], [5.528, 3.221, 21.078], [2.096, 8.754, 18.933], [8.356, 8.026, 15.838], [5.459, 8.391, 18.732], [0.276, 5.888, 22.171], [2.027, 3.296, 18.988], [3.775, 4.629, 20.593], [0.278, 0.632, 22.161], [8.999, 8.581, 18.854], [9.08, 3.461, 18.896], [3.7, 6.016, 18.329], [0.276, 4.63, 20.591], [5.527, 4.597, 22.546], [7.277, 4.631, 20.592], [5.071, 0.851, 18.094], [0.277, 2.108, 20.782], [9.03, 9.842, 22.526], [2.026, 7.038, 22.591], [6.955, 10.079, 16.581], [3.777, 7.353, 20.776], [0.276, 7.352, 20.774], [9.027, 8.468, 21.058], [8.161, 4.31, 15.942], [7.629, 6.138, 18.056], [2.029, 3.221, 21.078], [9.028, 1.781, 22.6], [7.277, 7.352, 20.775], [7.279, 2.107, 20.783], [0.494, 5.004, 16.976], [4.929, 9.246, 14.174], [0.296, 2.418, 18.328], [5.53, 1.782, 22.6], [2.028, 9.844, 22.526], [3.555, 9.452, 16.74], [10.115, 8.936, 13.22], [3.772, 9.878, 20.573], [7.821, 0.788, 19.301], [7.353, 5.293, 11.972], [9.572, 0.829, 18.514], [1.031, 3.332, 12.288], [1.44, 8.926, 12.668], [2.304, 6.912, 14.089], [4.165, 8.612, 11.527], [8.784, 0.682, 16.77], [2.683, 6.57, 15.985], [5.481, 1.542, 15.47], [10.082, 6.016, 18.853], [7.343, 6.239, 15.715]]}, "structure_after_r2SCAN": {"cell_angstrom": [10.5, 10.5, 28.0], "elements": "Si O O O O Si O Si O O O O O O O O Si O O O O Si Si O Si Si Si Si O O O O O O O O O Si O O O Si Si O O O Si O Si Si Si Si O O Si O O O O O O O Si Si O O Si Si O Si O O O O O O O Hf O O O O O O Hf Hf Hf Hf Hf Hf Hf O O Hf Hf Hf Hf Hf Hf Hf Hf Hf Hf O O O O O Hf O O O Hf O O Hf O O O O O O O O O O O O O Hf O O Hf O O O O O Hf O O O O O Li O O Li Li Li Na Li O O Na Li", "tags": "000001100110010111111111100010001000000110111110011101001001010011111110221112121112121112222121111112212212211121221112221222122211222211122112111111111111", "positions_angstrom": [[9.438, 1.567, 7.536], [3.667, 6.087, 7.695], [10.252, 8.343, 5.915], [7.912, 2.169, 7.689], [0.241, 3.894, 8.817], [1.64, 6.494, 10.982], [10.443, 10.19, 16.119], [0.986, 3.529, 7.444], [6.335, 0.138, 7.45], [6.884, 7.062, 13.723], [4.881, 6.286, 12.099], [3.45, 8.221, 9.219], [4.907, 9.695, 5.558], [1.606, 1.653, 10.947], [9.073, 8.654, 8.415], [1.397, 3.752, 13.939], [1.306, 6.478, 16.245], [6.871, 2.712, 11.746], [0.57, 5.212, 11.107], [2.806, 10.363, 12.463], [2.151, 7.237, 12.263], [6.257, 5.874, 12.874], [6.372, 1.128, 16.519], [5.001, 4.073, 10.52], [10.011, 4.858, 9.872], [6.342, 1.71, 7.806], [2.511, 9.424, 8.629], [1.383, 8.343, 6.119], [8.894, 8.323, 10.902], [2.467, 2.821, 7.566], [5.47, 8.047, 7.499], [5.261, 2.635, 6.989], [8.697, 3.712, 13.422], [9.355, 0.16, 6.755], [1.267, 4.969, 6.77], [10.402, 2.577, 6.68], [9.43, 6.233, 9.155], [3.481, 10.419, 5.97], [10.253, 1.352, 8.93], [1.231, 9.93, 9.638], [5.376, 6.48, 9.634], [2.72, 5.62, 6.449], [3.09, 0.825, 11.185], [9.003, 3.841, 10.647], [5.955, 1.892, 9.388], [2.934, 5.674, 10.368], [2.06, 2.872, 15.174], [7.583, 8.795, 6.17], [6.082, 9.27, 6.635], [5.542, 2.574, 10.781], [4.516, 5.572, 10.671], [9.718, 7.764, 9.613], [2.229, 6.995, 5.685], [9.791, 0.285, 11.292], [9.071, 9.065, 6.826], [2.196, 9.582, 5.4], [0.529, 2.725, 15.994], [1.453, 8.596, 7.725], [3.56, 4.339, 5.782], [5.901, 4.592, 13.769], [3.37, 10.364, 7.611], [0.782, 7.533, 10.071], [4.518, 7.212, 8.508], [3.714, 2.834, 6.469], [7.756, 9.773, 12.905], [2.559, 1.439, 14.756], [9.085, 9.49, 12.026], [8.01, 3.872, 11.918], [4.306, 1.869, 11.569], [0.445, 0.69, 10.205], [3.556, 10.47, 9.957], [3.457, 1.497, 5.539], [0.574, 10.138, 20.281], [4.079, 2.365, 20.489], [1.865, 8.814, 14.504], [3.147, 3.618, 16.077], [0.623, 7.774, 16.946], [7.577, 0.892, 21.87], [5.867, 3.595, 18.753], [7.573, 10.138, 20.282], [1.933, 0.976, 17.996], [0.413, 6.41, 14.784], [5.973, 4.378, 16.46], [5.825, 7.299, 22.3], [7.542, 4.37, 17.946], [4.077, 0.891, 21.868], [7.492, 8.296, 17.592], [6.768, 8.926, 14.458], [4.156, 4.147, 17.778], [2.325, 8.73, 20.765], [9.326, 3.483, 20.785], [9.324, 4.857, 22.254], [2.327, 2.042, 22.305], [10.226, 4.466, 14.958], [5.826, 8.729, 20.765], [0.503, 9.816, 18.028], [10.368, 8.576, 15.039], [3.262, 10.136, 14.47], [6.87, 3.447, 14.984], [3.673, 10.622, 18.258], [4.272, 7.738, 17.15], [7.575, 6.149, 21.88], [4.075, 6.149, 21.879], [7.602, 2.158, 16.897], [9.325, 7.298, 22.3], [5.824, 10.103, 22.232], [5.938, 7.675, 16.13], [2.323, 4.857, 22.254], [5.827, 3.481, 20.786], [2.45, 8.929, 18.603], [8.451, 8.137, 15.66], [5.665, 8.698, 18.527], [0.575, 6.148, 21.878], [2.388, 3.487, 18.68], [4.074, 4.889, 20.3], [0.576, 0.892, 21.868], [9.239, 8.82, 18.586], [9.365, 3.675, 18.619], [4.206, 6.018, 18.002], [0.574, 4.89, 20.298], [5.825, 4.857, 22.254], [7.576, 4.891, 20.299], [5.199, 1.234, 17.621], [0.576, 2.367, 20.49], [9.328, 10.102, 22.233], [2.324, 7.298, 22.298], [7.026, 10.141, 16.34], [4.076, 7.613, 20.483], [0.575, 7.612, 20.482], [9.326, 8.728, 20.765], [8.467, 4.477, 15.92], [7.765, 6.344, 17.783], [2.328, 3.481, 20.785], [9.327, 2.041, 22.307], [7.575, 7.612, 20.482], [7.578, 2.367, 20.491], [0.71, 5.088, 16.819], [4.958, 9.277, 13.867], [0.617, 2.69, 18.08], [5.828, 2.042, 22.307], [2.327, 10.104, 22.233], [3.777, 9.688, 16.469], [10.164, 8.948, 13.094], [4.071, 10.137, 20.28], [8.123, 1.122, 18.934], [7.367, 5.363, 11.803], [9.905, 1.073, 18.245], [1.346, 3.425, 11.977], [1.48, 8.937, 12.549], [2.57, 7.026, 13.992], [4.274, 8.684, 11.479], [9.257, 1.094, 16.452], [2.847, 6.743, 15.915], [5.939, 1.657, 15.04], [10.181, 6.24, 18.619], [7.279, 6.332, 15.669]]}, "run_times": ["melt and quench of 2 cells with the learned potential PET-MAD, 64 runs (156 atoms): 2,222 to 4,991 s each on 4 vCPUs (AMD EPYC, Intel Xeon).", "r²SCAN relaxation, 127 runs (156 atoms): 95 to 758 s each on 16 vCPUs (AMD EPYC, Intel Xeon).", "HSE06 single point, 4 runs (156 atoms): 324 to 595 s each on 16 vCPUs (AMD EPYC, Intel Xeon)."]}